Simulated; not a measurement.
{"formula": "Ti5TaFe6", "space_group": "Cmmm", "property": "electric field gradients and quadrupole couplings", "method": {"name": "r²SCAN", "program": "dft", "known_error": "In our tests on 74 crystals, none a known magnet or with a U, 83 quadrupole couplings lay typically 10% from the measured ones, but small ones can be far off, and in four salts with nearly degenerate d orbitals Fe's Mössbauer splittings were mostly 1.6 to 3 times too large."}, "notes": ["Spin–orbit coupling is left out, which can move the gradients at and beside Ta. In our tests it moved some heavy elements' by next to nothing, and Bi's in Bi₂Se₃ by over half.", "The gradients are those of the magnetic state, whose order, uneven filling of the orbitals or slight distortion can give a site a gradient or an asymmetry that the structure's symmetry forbids. An NQR line leaves out the hyperfine field of that order, which would split it.", "The remaining notes are on the crystal's structure and ground state.", "r²SCAN puts the magnetic metals Cr, Fe and Co too low in energy beside many of their compounds, so one that has been made can seem unstable, most of all where that element is among its competing phases.", "r²SCAN can give a metal moments that are too large, or that the real one lacks, and can choose the wrong order."], "caution": "Some of these results are doubtful; see the notes after them.", "values": {"sites": null}, "structure": {"cell": {"a": 4.207, "b": 12.616, "c": 5.948}, "sites": [["Ti", "2a", 0, 0, 0], ["Ti", "4i", 0, 0.3331, 0], ["Ti", "4j", 0, 0.3316, 0.5], ["Ta", "2d", 0, 0, 0.5], ["Fe", "4l", 0, 0.5, 0.2494], ["Fe", "8n", 0, 0.1667, 0.2493]], "relaxed_in": "r²SCAN", "starting_structure": "a calculated one from the Alexandria database"}, "ground_state": {"method": "r²SCAN", "program": "dft", "energy_above_hull_meV_per_atom": 20, "magnetic_order": "ferrimagnetic", "kind_of_order_is_decided_in_this_method": false}, "notes_on_the_results": {"notes": ["The gradients are for atoms at rest. Vzz is the tensor's principal value of largest size, in 10²¹ V/m², and η its asymmetry. C_Q is the size of eQVzz/h, for ⁴⁹Ti, which has spin 7/2 and Q = +247 mb (Stone, IAEA, INDC(NDS)-0833, 2021). A site's number counts its element's sites in the structure's order. None is given as a value, since a gradient at Ti didn't settle.", "At Ti1, Vzz = −0.47 along c and η = 0.45, so ⁴⁹Ti has C_Q = 2.82 MHz and its highest NQR line at 0.592 MHz. A coarser mesh of k-points changes it by 11%.", "The gradient at Ti2 didn't settle, since its Vzz of about −0.08 changes by 0.05 on a coarser mesh of k-points.", "At Ti3, Vzz = +0.190 along c and η = 0.42, so ⁴⁹Ti has C_Q = 1.13 MHz and its highest NQR line at 0.238 MHz. A coarser mesh of k-points changes it by 22%.", "Vzz at other sites: Ta +0.56 (with η = 0.95, so of unsure sign), Fe1 +0.06 (with η = 0.91, so of unsure sign), Fe2 +0.01. Vzz at Ta is unsure, since it changes much with the k-points.", "At another element's site that isn't called unsure, a coarser mesh of k-points may change the gradient by up to a quarter, or by 0.04 × 10²¹ V/m² where it is small.", "The remaining notes are on the crystal's structure and ground state.", "The magnetic order is undecided, since the lowest states are too close to rank with confidence."]}, "run_times": {"this_property": ["r²SCAN single point with electric field gradients, 2 runs (12 atoms, spin-polarised): 34 s (540 k-points) and 2.0 min (1,200 k-points) on 16 vCPUs (AMD EPYC)."]}}